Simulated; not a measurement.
{"material": "amorphous Co₆₉P₂₀Mo₆B₅", "nominal_atomic_percent": {"B": 5.0, "Co": 69.0, "Mo": 6.0, "P": 20.0}, "how_its_cells_were_made": "The learned potential PET-OMat-S 1.0 cooled 4 melts of about 100 atoms (starting temperature 2400 to 2700 K) at 66 to 75 K/ps, with its pressure corrected to DFT's, to 45% of their starting temperature, and then to 300 K in a few ps. VASP, in r²SCAN at one k-point, with collinear spin from a ferromagnetic start, then relaxed each glass's atoms and volume at 0 K. So fast a quench leaves more disorder than a real glass has, and the composition may really crystallise or unmix.", "cell": "Number 1 of 4. One cell's values scatter about the glass's.", "atoms_in_the_cell": {"B": 5, "Co": 69, "Mo": 6, "P": 20}, "structure": {"method": "A learned potential's quench, relaxed in r²SCAN by VASP.", "cubic_cell_side_angstrom": 10.3, "positions_angstrom": {"B": [[8.69, 3.71, 6.33], [7.48, 5.69, 8.58], [9.22, 10.12, 5.86], [4.33, 5.44, 3.03], [1.46, 8.38, 2.45]], "Co": [[6.81, 7.35, 7.46], [5.37, 1.81, 8.89], [1.22, 2.87, 2.43], [5.24, 4.32, 0.83], [7.29, 3.6, 4.57], [3.54, 9.75, 7.72], [0.22, 4.31, 7.15], [5.01, 3.29, 3.24], [4.78, 5.71, 7.61], [6.38, 5.23, 2.85], [2.68, 7.35, 8.23], [2.79, 5.01, 1.41], [1.68, 5.33, 9.18], [5.43, 1.53, 5.11], [2.95, 1.01, 1.24], [7.4, 0.12, 6.53], [8.13, 7.28, 9.65], [6.01, 9.51, 8.6], [8.74, 4.8, 2.82], [8.17, 1.25, 4.54], [7.17, 2.4, 6.84], [3.61, 1.92, 7.02], [5.44, 8.95, 5.82], [9.82, 3.14, 4.55], [2.81, 4.75, 6.57], [8.64, 9.02, 8.02], [1.54, 8.48, 4.44], [0.12, 2.16, 8.85], [7.79, 4.89, 0.37], [6.92, 9.46, 3.76], [4.16, 8.25, 9.82], [2.99, 1.89, 3.6], [0.28, 9.02, 1.05], [8.18, 1.12, 9.01], [5.39, 1.64, 1.19], [8.22, 8.35, 5.72], [7.18, 3.13, 2.14], [4.92, 5.16, 5.06], [8.42, 3.68, 8.42], [5.22, 3.53, 6.84], [2.81, 1.43, 9.21], [5.88, 6.41, 9.69], [4.61, 6.76, 1.46], [5.37, 7.27, 3.73], [7.08, 4.98, 6.7], [1.74, 3.14, 0.16], [0.52, 0.62, 5.01], [0.15, 6.94, 2.75], [9.48, 1.81, 6.69], [0.3, 7.75, 9.04], [2.77, 4.45, 3.85], [9.06, 6.49, 7.42], [2.02, 9.41, 9.6], [9.01, 5.37, 5.18], [1.67, 2.7, 5.65], [4.5, 0.14, 3.09], [1.44, 0.77, 7.33], [3.45, 7.07, 5.7], [1.27, 6.02, 5.11], [0.71, 0.89, 0.56], [6.14, 4.14, 8.87], [1.96, 7.19, 0.6], [0.31, 5.03, 1.16], [2.78, 6.85, 3.13], [3.19, 8.94, 1.64], [1.55, 0.11, 2.86], [8.34, 8.3, 1.61], [7.93, 7.07, 3.59], [3.76, 3.82, 8.89]], "Mo": [[0.65, 8.79, 6.71], [9.33, 2.75, 0.8], [8.13, 0.59, 1.66], [9.52, 9.37, 3.53], [5.84, 9.06, 1.33], [2.93, 0.16, 5.33]], "P": [[4.43, 0.12, 10.13], [6.87, 6.74, 1.39], [0.65, 4.78, 3.38], [3.72, 5.91, 9.85], [9.82, 6.91, 0.61], [1.9, 3.04, 7.9], [9.89, 7.37, 4.86], [6.35, 1.32, 3.15], [6.99, 2.61, 10.24], [10.01, 1.43, 2.96], [6.66, 6.66, 5.35], [10.16, 4.28, 9.46], [3.84, 3.12, 5.16], [3.81, 8.66, 4.03], [5.34, 0.62, 7.04], [4.72, 7.9, 7.6], [0.02, 10.22, 8.82], [7.68, 9.46, 10.06], [3.56, 3.01, 1.6], [1.04, 6.34, 7.3]]}}, "density": {"method": "The volume that VASP's r²SCAN gave after the learned potential's quench.", "known_error": "Against 31 measured amorphous metals it was 3% high on average, and its root-mean-square error in a change was 9%.", "g_per_cm3": 8.08}}